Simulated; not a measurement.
{"material": "amorphous La₀.₉Ca₀.₁O₁.₄₅ on GaN", "family": "amorphous insulators on GaN and silicon carbide", "design": {"channel": "GaN", "host": "La", "guest": "Ca", "share": 0.1, "nitrogen": 0}, "what": "one periodic stack of amorphous La₀.₉Ca₀.₁O₁.₄₅ and GaN(0001), with two interfaces", "formula": "Ca4Ga120La36H18N120O67", "method": "Quenched from the melt with the learned potential PET-MAD, and partly relaxed in r²SCAN with the channel's inner planes held. The barriers use this stack's line-up, HSE06 edges for the channel, and dielectric-dependent PBE0 edges for the vibrating glass. The channel is two mirrored halves, whose backs are capped with hydrogen and face each other across a gap.", "check_against_measurements": {"summary": "Barriers for holes were compared with 18 photoemission values from three groups, mostly of simple oxides on GaN. A change of insulator within one group's values was 0.63 eV off, against 1.03 eV for predicting no change, but among the metal oxides alone it was hardly better than predicting no change. Barriers for electrons failed the same check (1.6 eV off, no better than no change), and oxynitrides, the interface's own dipole and the other properties are unchecked.", "properties": {"barrier for holes": {"bar": "missed, with an error in a change of 0.63 eV, where 0.5 was allowed and predicting no change gives 1.03", "least_change_taken_as_resolved": "0.65 eV"}}, "failed": {"barrier for electrons": "an error in a change of 1.63 eV, against a bar of 0.50 and 1.60 for predicting no change"}}, "known_limit": "Against 12 measured cases on GaN and SiC, ten of this method's conduction edges were within about 0.8 eV, as often high as low. MgO's was about 3 eV too low, and that of an oxide of Al and Ti 1.5 eV too high. So a change in the barrier for electrons between insulators was no better than predicting none.", "caveats": ["By our own rule, a cell is partly crystallised if its cations' strongest Bragg peak is over half a perfect crystal's. Glassy ones have 0.15 to 0.4 of it, and some lie between.", "The hybrid's gaps of these glasses can miss those of real films by about 2 eV either way. Silica's is 9.9 eV against a measured 8.9 (Afanas'ev and Stesmans, 2000), and MgO's barriers on GaN are 2.3 eV for holes and 0.1 for electrons, against a measured 1.2 and 2.8 (Supardan and colleagues, 2019)."], "against_photoemission": "This very pair wasn't compared. In the check's La₂O₃ on GaN, the barrier for holes is 0.97 eV below one group's measured value. This design may miss by another amount.", "quench_ps": 13.8, "partly_crystallised": false, "strongest_bragg_peak_of_the_cations": 0.306, "barriers_ev": {"electrons": 1.188, "holes": 0.422}, "r2scan_gap_at_one_k_point_ev": 1.964, "largest_force_left_ev_angstrom": 0.46, "structure_from_learned_potential": {"lattice_angstrom": [[9.567, 5.524, 0.0], [-9.567, 5.524, 0.0], [0.0, 0.0, 49.448]], "sites_fractional": [["Ga", 0.0107, 0.5022, 0.5682], ["Ga", 0.174, 0.8387, 0.5664], ["Ga", 0.994, 0.9915, 0.5713], ["Ga", 0.1724, 0.332, 0.5673], ["Ga", 0.3399, 0.6685, 0.5588], ["Ga", 0.3378, 0.1702, 0.5705], ["Ga", 0.5005, 0.5161, 0.5678], ["Ga", 0.6478, 0.8096, 0.5649], ["Ga", 0.5114, 0.0008, 0.5678], ["Ga", 0.6723, 0.3383, 0.5707], ["Ga", 0.8407, 0.6655, 0.5587], ["Ga", 0.837, 0.1677, 0.5678], ["N", 0.1714, 0.67, 0.5536], ["N", 0.3439, 0.0063, 0.5553], ["N", 0.1632, 0.1579, 0.5562], ["N", 0.333, 0.4987, 0.5517], ["N", 0.5018, 0.836, 0.5511], ["N", 0.5038, 0.3436, 0.5576], ["N", 0.6743, 0.6621, 0.5515], ["N", 0.8235, 0.9881, 0.5568], ["N", 0.6719, 0.173, 0.5552], ["N", 0.8415, 0.4985, 0.5546], ["N", 0.0046, 0.8357, 0.5539], ["N", 0.0054, 0.333, 0.5546], ["Ga", 0.1652, 0.6668, 0.5138], ["Ga", 0.3358, 0.0021, 0.5156], ["Ga", 0.1665, 0.1648, 0.5161], ["Ga", 0.3328, 0.4976, 0.513], ["Ga", 0.5015, 0.8359, 0.5125], ["Ga", 0.5005, 0.3343, 0.5165], ["Ga", 0.6659, 0.6658, 0.5127], ["Ga", 0.8331, 0.999, 0.516], ["Ga", 0.6675, 0.1677, 0.5155], ["Ga", 0.8336, 0.4965, 0.5143], ["Ga", 0.0025, 0.8367, 0.514], ["Ga", 0.001, 0.333, 0.5151], ["N", 0.0, 0.5, 0.5019], ["N", 0.1667, 0.8333, 0.5019], ["N", 0.0, 0.0, 0.5019], ["N", 0.1667, 0.3333, 0.5019], ["N", 0.3333, 0.6667, 0.5019], ["N", 0.3333, 0.1667, 0.5019], ["N", 0.5, 0.5, 0.5019], ["N", 0.6667, 0.8333, 0.5019], ["N", 0.5, 0.0, 0.5019], ["N", 0.6667, 0.3333, 0.5019], ["N", 0.8333, 0.6667, 0.5019], ["N", 0.8333, 0.1667, 0.5019], ["Ga", 0.0, 0.5, 0.4624], ["Ga", 0.1667, 0.8333, 0.4624], ["Ga", 0.0, 0.0, 0.4624], ["Ga", 0.1667, 0.3333, 0.4624], ["Ga", 0.3333, 0.6667, 0.4624], ["Ga", 0.3333, 0.1667, 0.4624], ["Ga", 0.5, 0.5, 0.4624], ["Ga", 0.6667, 0.8333, 0.4624], ["Ga", 0.5, 0.0, 0.4624], ["Ga", 0.6667, 0.3333, 0.4624], ["Ga", 0.8333, 0.6667, 0.4624], ["Ga", 0.8333, 0.1667, 0.4624], ["N", 0.1667, 0.6667, 0.4494], ["N", 0.3333, 1.0, 0.4494], ["N", 0.1667, 0.1667, 0.4494], ["N", 0.3333, 0.5, 0.4494], ["N", 0.5, 0.8333, 0.4494], ["N", 0.5, 0.3333, 0.4494], ["N", 0.6667, 0.6667, 0.4494], ["N", 0.8333, 1.0, 0.4494], ["N", 0.6667, 0.1667, 0.4494], ["N", 0.8333, 0.5, 0.4494], ["N", 0.0, 0.8333, 0.4494], ["N", 1.0, 0.3333, 0.4494], ["Ga", 0.1667, 0.6667, 0.4098], ["Ga", 0.3333, 1.0, 0.4098], ["Ga", 0.1667, 0.1667, 0.4098], ["Ga", 0.3333, 0.5, 0.4098], ["Ga", 0.5, 0.8333, 0.4098], ["Ga", 0.5, 0.3333, 0.4098], ["Ga", 0.6667, 0.6667, 0.4098], ["Ga", 0.8333, 1.0, 0.4098], ["Ga", 0.6667, 0.1667, 0.4098], ["Ga", 0.8333, 0.5, 0.4098], ["Ga", 0.0, 0.8333, 0.4098], ["Ga", 1.0, 0.3333, 0.4098], ["N", 0.0, 0.5, 0.3969], ["N", 0.1667, 0.8333, 0.3969], ["N", 0.0, 0.0, 0.3969], ["N", 0.1667, 0.3333, 0.3969], ["N", 0.3333, 0.6667, 0.3969], ["N", 0.3333, 0.1667, 0.3969], ["N", 0.5, 0.5, 0.3969], ["N", 0.6667, 0.8333, 0.3969], ["N", 0.5, 0.0, 0.3969], ["N", 0.6667, 0.3333, 0.3969], ["N", 0.8333, 0.6667, 0.3969], ["N", 0.8333, 0.1667, 0.3969], ["Ga", 0.0, 0.5, 0.3573], ["Ga", 0.1667, 0.8333, 0.3573], ["Ga", 0.0, 0.0, 0.3573], ["Ga", 0.1667, 0.3333, 0.3573], ["Ga", 0.3333, 0.6667, 0.3573], ["Ga", 0.3333, 0.1667, 0.3573], ["Ga", 0.5, 0.5, 0.3573], ["Ga", 0.6667, 0.8333, 0.3573], ["Ga", 0.5, 0.0, 0.3573], ["Ga", 0.6667, 0.3333, 0.3573], ["Ga", 0.8333, 0.6667, 0.3573], ["Ga", 0.8333, 0.1667, 0.3573], ["N", 0.1667, 0.6667, 0.3444], ["N", 0.3333, 1.0, 0.3444], ["N", 0.1667, 0.1667, 0.3444], ["N", 0.3333, 0.5, 0.3444], ["N", 0.5, 0.8333, 0.3444], ["N", 0.5, 0.3333, 0.3444], ["N", 0.6667, 0.6667, 0.3444], ["N", 0.8333, 1.0, 0.3444], ["N", 0.6667, 0.1667, 0.3444], ["N", 0.8333, 0.5, 0.3444], ["N", 0.0, 0.8333, 0.3444], ["N", 1.0, 0.3333, 0.3444], ["H", 0.3333, 1.0, 0.3237], ["H", 0.1667, 0.1667, 0.3237], ["H", 0.3333, 0.5, 0.3237], ["H", 0.5, 0.8333, 0.3237], ["H", 0.6667, 0.6667, 0.3237], ["H", 0.6667, 0.1667, 0.3237], ["H", 0.8333, 0.5, 0.3237], ["H", 0.0, 0.8333, 0.3237], ["H", 1.0, 0.3333, 0.3237], ["Ga", 0.9987, 0.4988, 0.0092], ["Ga", 0.1626, 0.8318, 0.0018], ["Ga", 0.0008, 0.9978, 0.0008], ["Ga", 0.1696, 0.3307, 0.999], ["Ga", 0.3274, 0.6634, 0.9992], ["Ga", 0.3393, 0.1604, 0.9993], ["Ga", 0.4973, 0.4957, 0.9989], ["Ga", 0.6629, 0.8258, 0.9997], ["Ga", 0.5055, 0.9988, 0.0007], ["Ga", 0.6682, 0.3308, 0.0002], ["Ga", 0.8321, 0.6668, 0.9989], ["Ga", 0.8332, 0.1655, 0.0], ["N", 0.1658, 0.666, 0.0143], ["N", 0.335, 0.9946, 0.0133], ["N", 0.1712, 0.1655, 0.0123], ["N", 0.3321, 0.4987, 0.0121], ["N", 0.4966, 0.827, 0.0128], ["N", 0.501, 0.3311, 0.0123], ["N", 0.6642, 0.6604, 0.0127], ["N", 0.8312, 0.997, 0.0124], ["N", 0.6693, 0.167, 0.0138], ["N", 0.8319, 0.5002, 0.0135], ["N", 0.9959, 0.8302, 0.0137], ["N", 0.003, 0.332, 0.013], ["Ga", 0.1694, 0.669, 0.054], ["Ga", 0.3342, 0.0002, 0.0527], ["Ga", 0.1678, 0.1665, 0.0521], ["Ga", 0.3337, 0.5, 0.052], ["Ga", 0.4999, 0.8325, 0.0523], ["Ga", 0.4996, 0.3332, 0.0521], ["Ga", 0.6661, 0.6658, 0.0522], ["Ga", 0.8327, 0.9989, 0.0522], ["Ga", 0.6669, 0.1667, 0.0528], ["Ga", 0.8306, 0.5004, 0.0536], ["Ga", 0.9989, 0.8328, 0.0529], ["Ga", 0.0006, 0.3305, 0.0535], ["N", 0.0, 0.5, 0.0655], ["N", 0.1667, 0.8333, 0.0655], ["N", 0.0, 0.0, 0.0655], ["N", 0.1667, 0.3333, 0.0655], ["N", 0.3333, 0.6667, 0.0655], ["N", 0.3333, 0.1667, 0.0655], ["N", 0.5, 0.5, 0.0655], ["N", 0.6667, 0.8333, 0.0655], ["N", 0.5, 0.0, 0.0655], ["N", 0.6667, 0.3333, 0.0655], ["N", 0.8333, 0.6667, 0.0655], ["N", 0.8333, 0.1667, 0.0655], ["Ga", 0.0, 0.5, 0.105], ["Ga", 0.1667, 0.8333, 0.105], ["Ga", 0.0, 0.0, 0.105], ["Ga", 0.1667, 0.3333, 0.105], ["Ga", 0.3333, 0.6667, 0.105], ["Ga", 0.3333, 0.1667, 0.105], ["Ga", 0.5, 0.5, 0.105], ["Ga", 0.6667, 0.8333, 0.105], ["Ga", 0.5, 0.0, 0.105], ["Ga", 0.6667, 0.3333, 0.105], ["Ga", 0.8333, 0.6667, 0.105], ["Ga", 0.8333, 0.1667, 0.105], ["N", 0.1667, 0.6667, 0.118], ["N", 0.3333, 1.0, 0.118], ["N", 0.1667, 0.1667, 0.118], ["N", 0.3333, 0.5, 0.118], ["N", 0.5, 0.8333, 0.118], ["N", 0.5, 0.3333, 0.118], ["N", 0.6667, 0.6667, 0.118], ["N", 0.8333, 1.0, 0.118], ["N", 0.6667, 0.1667, 0.118], ["N", 0.8333, 0.5, 0.118], ["N", 0.0, 0.8333, 0.118], ["N", 1.0, 0.3333, 0.118], ["Ga", 0.1667, 0.6667, 0.1576], ["Ga", 0.3333, 1.0, 0.1576], ["Ga", 0.1667, 0.1667, 0.1576], ["Ga", 0.3333, 0.5, 0.1576], ["Ga", 0.5, 0.8333, 0.1576], ["Ga", 0.5, 0.3333, 0.1576], ["Ga", 0.6667, 0.6667, 0.1576], ["Ga", 0.8333, 1.0, 0.1576], ["Ga", 0.6667, 0.1667, 0.1576], ["Ga", 0.8333, 0.5, 0.1576], ["Ga", 0.0, 0.8333, 0.1576], ["Ga", 1.0, 0.3333, 0.1576], ["N", 0.0, 0.5, 0.1705], ["N", 0.1667, 0.8333, 0.1705], ["N", 0.0, 0.0, 0.1705], ["N", 0.1667, 0.3333, 0.1705], ["N", 0.3333, 0.6667, 0.1705], ["N", 0.3333, 0.1667, 0.1705], ["N", 0.5, 0.5, 0.1705], ["N", 0.6667, 0.8333, 0.1705], ["N", 0.5, 0.0, 0.1705], ["N", 0.6667, 0.3333, 0.1705], ["N", 0.8333, 0.6667, 0.1705], ["N", 0.8333, 0.1667, 0.1705], ["Ga", 0.0, 0.5, 0.2101], ["Ga", 0.1667, 0.8333, 0.2101], ["Ga", 0.0, 0.0, 0.2101], ["Ga", 0.1667, 0.3333, 0.2101], ["Ga", 0.3333, 0.6667, 0.2101], ["Ga", 0.3333, 0.1667, 0.2101], ["Ga", 0.5, 0.5, 0.2101], ["Ga", 0.6667, 0.8333, 0.2101], ["Ga", 0.5, 0.0, 0.2101], ["Ga", 0.6667, 0.3333, 0.2101], ["Ga", 0.8333, 0.6667, 0.2101], ["Ga", 0.8333, 0.1667, 0.2101], ["N", 0.1667, 0.6667, 0.223], ["N", 0.3333, 1.0, 0.223], ["N", 0.1667, 0.1667, 0.223], ["N", 0.3333, 0.5, 0.223], ["N", 0.5, 0.8333, 0.223], ["N", 0.5, 0.3333, 0.223], ["N", 0.6667, 0.6667, 0.223], ["N", 0.8333, 1.0, 0.223], ["N", 0.6667, 0.1667, 0.223], ["N", 0.8333, 0.5, 0.223], ["N", 0.0, 0.8333, 0.223], ["N", 1.0, 0.3333, 0.223], ["H", 0.3333, 1.0, 0.2437], ["H", 0.1667, 0.1667, 0.2437], ["H", 0.3333, 0.5, 0.2437], ["H", 0.5, 0.8333, 0.2437], ["H", 0.6667, 0.6667, 0.2437], ["H", 0.6667, 0.1667, 0.2437], ["H", 0.8333, 0.5, 0.2437], ["H", 0.0, 0.8333, 0.2437], ["H", 1.0, 0.3333, 0.2437], ["O", 0.0394, 0.9321, 0.818], ["La", 0.3675, 0.9791, 0.6291], ["O", 0.4453, 0.0645, 0.8226], ["O", 0.2371, 0.5149, 0.905], ["O", 0.1572, 0.1281, 0.721], ["O", 0.996, 0.7137, 0.8613], ["O", 0.8509, 0.1855, 0.9632], ["La", 0.9206, 0.2071, 0.8658], ["Ca", 0.3367, 0.8724, 0.9445], ["O", 0.5363, 0.9629, 0.603], ["La", 0.1315, 0.4145, 0.813], ["La", 0.5948, 0.0059, 0.7463], ["La", 0.1649, 0.6467, 0.7542], ["O", 0.8285, 0.6574, 0.9616], ["O", 0.8955, 0.2252, 0.9119], ["O", 0.9682, 0.9607, 0.6083], ["O", 0.9184, 0.994, 0.7628], ["O", 0.2615, 0.5584, 0.7194], ["O", 0.4105, 0.7727, 0.7655], ["O", 0.0468, 0.5192, 0.6045], ["O", 0.0044, 0.4529, 0.8559], ["La", 0.6713, 0.7543, 0.6808], ["O", 0.4208, 0.8407, 0.86], ["La", 0.0109, 0.8802, 0.7365], ["O", 0.1465, 0.8154, 0.9651], ["O", 0.01, 0.9975, 0.9635], ["O", 0.3504, 0.1676, 0.6076], ["La", 0.6537, 0.4838, 0.9349], ["La", 0.691, 0.2332, 0.8119], ["O", 0.0555, 0.4231, 0.7694], ["La", 0.6051, 0.4124, 0.6433], ["O", 0.5439, 0.1663, 0.7237], ["La", 0.283, 0.5759, 0.6262], ["O", 0.1391, 0.2491, 0.8481], ["O", 0.6451, 0.0244, 0.7918], ["O", 0.183, 0.6757, 0.8072], ["O", 0.5325, 0.0055, 0.964], ["La", 0.8226, 0.9871, 0.9373], ["La", 0.9846, 0.6943, 0.8113], ["La", 0.0395, 0.2241, 0.7465], ["La", 0.4334, 0.8307, 0.8114], ["O", 0.7088, 0.3658, 0.6069], ["O", 0.8144, 0.1508, 0.7267], ["O", 0.9705, 0.6874, 0.7637], ["O", 0.2139, 0.8543, 0.7195], ["O", 0.4862, 0.487, 0.961], ["O", 0.2345, 0.8599, 0.9043], ["La", 0.2633, 0.1535, 0.8155], ["La", 0.331, 0.1004, 0.699], ["O", 0.3732, 0.2847, 0.6645], ["O", 0.1927, 0.2698, 0.788], ["La", 0.6686, 0.1725, 0.9343], ["O", 0.2935, 0.6564, 0.962], ["O", 0.6558, 0.8059, 0.9626], ["O", 0.2198, 0.7336, 0.6488], ["La", 0.4633, 0.656, 0.9353], ["La", 0.0079, 0.775, 0.9311], ["Ca", 0.7423, 0.9536, 0.6186], ["La", 0.3514, 0.3953, 0.8699], ["O", 0.1347, 0.3777, 0.6525], ["O", 0.1673, 0.9827, 0.6561], ["O", 0.7014, 0.2165, 0.8567], ["O", 0.1643, 0.3251, 0.9612], ["La", 0.044, 0.9462, 0.867], ["O", 0.9484, 0.5483, 0.913], ["O", 0.7625, 0.6487, 0.648], ["La", 0.604, 0.7896, 0.8693], ["O", 0.2793, 0.1185, 0.8675], ["O", 0.7645, 0.4979, 0.8227], ["O", 0.5267, 0.6687, 0.5923], ["O", 0.8612, 0.1718, 0.6045], ["O", 0.5592, 0.8418, 0.7119], ["La", 0.1981, 0.1617, 0.9393], ["O", 0.8357, 0.9626, 0.8586], ["O", 0.7514, 0.9841, 0.6614], ["O", 0.8925, 0.214, 0.8168], ["La", 0.5763, 0.55, 0.8103], ["O", 0.4561, 0.3479, 0.8333], ["La", 0.1865, 0.6666, 0.8759], ["La", 0.3287, 0.7629, 0.69], ["O", 0.1657, 0.8396, 0.6027], ["O", 0.376, 0.5572, 0.839], ["La", 0.6943, 0.5068, 0.7304], ["O", 0.2389, 0.3665, 0.6018], ["La", 0.0518, 0.4235, 0.9368], ["La", 0.9079, 0.3463, 0.6329], ["O", 0.6038, 0.8914, 0.9108], ["O", 0.8225, 0.7245, 0.7124], ["La", 0.4538, 0.0695, 0.8705], ["O", 0.7377, 0.3327, 0.6645], ["O", 0.5381, 0.5284, 0.7067], ["O", 0.6338, 0.7814, 0.8193], ["O", 0.0042, 0.9786, 0.9114], ["Ca", 0.4739, 0.6405, 0.7401], ["La", 0.6893, 0.1236, 0.6869], ["La", 0.8431, 0.9842, 0.8061], ["O", 0.3497, 0.141, 0.9621], ["Ca", 0.3156, 0.4345, 0.6872], ["O", 0.564, 0.5865, 0.8968], ["La", 0.1728, 0.1827, 0.634], ["La", 0.8117, 0.4657, 0.871], ["O", 0.6916, 0.3422, 0.9631], ["La", 0.0114, 0.779, 0.6374], ["O", 0.6069, 0.2997, 0.9037], ["O", 0.4522, 0.0026, 0.6731], ["O", 0.5917, 0.5497, 0.7646], ["O", 0.4303, 0.6396, 0.6628]]}, "structure_after_r2scan": {"lattice_angstrom": [[9.567, 5.524, 0.0], [-9.567, 5.524, 0.0], [0.0, 0.0, 49.448]], "sites_fractional": [["Ga", 0.0083, 0.5038, 0.5686], ["Ga", 0.1717, 0.8374, 0.5673], ["Ga", 0.9906, 0.9907, 0.571], ["Ga", 0.1692, 0.3347, 0.5674], ["Ga", 0.3516, 0.6699, 0.5635], ["Ga", 0.3341, 0.171, 0.5709], ["Ga", 0.4948, 0.5139, 0.5669], ["Ga", 0.6497, 0.8166, 0.5632], ["Ga", 0.5056, 0.0014, 0.5686], ["Ga", 0.6682, 0.3379, 0.5698], ["Ga", 0.8386, 0.6657, 0.5596], ["Ga", 0.8342, 0.168, 0.568], ["N", 0.1773, 0.6704, 0.5554], ["N", 0.3396, 0.0071, 0.5555], ["N", 0.1604, 0.1596, 0.5565], ["N", 0.3294, 0.4966, 0.5512], ["N", 0.5016, 0.8411, 0.5509], ["N", 0.5004, 0.3427, 0.5569], ["N", 0.6713, 0.6631, 0.5525], ["N", 0.8243, 0.9916, 0.5558], ["N", 0.6683, 0.172, 0.5553], ["N", 0.839, 0.4993, 0.5542], ["N", 0.0026, 0.835, 0.5538], ["N", 0.0013, 0.3339, 0.5547], ["Ga", 0.1679, 0.6671, 0.5154], ["Ga", 0.3354, 0.0021, 0.516], ["Ga", 0.1662, 0.1654, 0.5165], ["Ga", 0.3322, 0.4986, 0.5132], ["Ga", 0.4996, 0.8354, 0.5129], ["Ga", 0.4995, 0.3339, 0.5164], ["Ga", 0.6658, 0.6656, 0.513], ["Ga", 0.8333, 0.0, 0.5157], ["Ga", 0.6666, 0.167, 0.5158], ["Ga", 0.8337, 0.4969, 0.5145], ["Ga", 0.0025, 0.8365, 0.5143], ["Ga", 0.0006, 0.3335, 0.5155], ["N", 0.0, 0.5, 0.5019], ["N", 0.1667, 0.8333, 0.5019], ["N", 0.0, 0.0, 0.5019], ["N", 0.1667, 0.3333, 0.5019], ["N", 0.3333, 0.6667, 0.5019], ["N", 0.3333, 0.1667, 0.5019], ["N", 0.5, 0.5, 0.5019], ["N", 0.6667, 0.8333, 0.5019], ["N", 0.5, 0.0, 0.5019], ["N", 0.6667, 0.3333, 0.5019], ["N", 0.8333, 0.6667, 0.5019], ["N", 0.8333, 0.1667, 0.5019], ["Ga", 0.0, 0.5, 0.4624], ["Ga", 0.1667, 0.8333, 0.4624], ["Ga", 0.0, 0.0, 0.4624], ["Ga", 0.1667, 0.3333, 0.4624], ["Ga", 0.3333, 0.6667, 0.4624], ["Ga", 0.3333, 0.1667, 0.4624], ["Ga", 0.5, 0.5, 0.4624], ["Ga", 0.6667, 0.8333, 0.4624], ["Ga", 0.5, 0.0, 0.4624], ["Ga", 0.6667, 0.3333, 0.4624], ["Ga", 0.8333, 0.6667, 0.4624], ["Ga", 0.8333, 0.1667, 0.4624], ["N", 0.1667, 0.6667, 0.4494], ["N", 0.3333, 1.0, 0.4494], ["N", 0.1667, 0.1667, 0.4494], ["N", 0.3333, 0.5, 0.4494], ["N", 0.5, 0.8333, 0.4494], ["N", 0.5, 0.3333, 0.4494], ["N", 0.6667, 0.6667, 0.4494], ["N", 0.8333, 1.0, 0.4494], ["N", 0.6667, 0.1667, 0.4494], ["N", 0.8333, 0.5, 0.4494], ["N", 0.0, 0.8333, 0.4494], ["N", 1.0, 0.3333, 0.4494], ["Ga", 0.1667, 0.6667, 0.4098], ["Ga", 0.3333, 1.0, 0.4098], ["Ga", 0.1667, 0.1667, 0.4098], ["Ga", 0.3333, 0.5, 0.4098], ["Ga", 0.5, 0.8333, 0.4098], ["Ga", 0.5, 0.3333, 0.4098], ["Ga", 0.6667, 0.6667, 0.4098], ["Ga", 0.8333, 1.0, 0.4098], ["Ga", 0.6667, 0.1667, 0.4098], ["Ga", 0.8333, 0.5, 0.4098], ["Ga", 0.0, 0.8333, 0.4098], ["Ga", 1.0, 0.3333, 0.4098], ["N", 0.0, 0.5, 0.3969], ["N", 0.1667, 0.8333, 0.3969], ["N", 0.0, 0.0, 0.3969], ["N", 0.1667, 0.3333, 0.3969], ["N", 0.3333, 0.6667, 0.3969], ["N", 0.3333, 0.1667, 0.3969], ["N", 0.5, 0.5, 0.3969], ["N", 0.6667, 0.8333, 0.3969], ["N", 0.5, 0.0, 0.3969], ["N", 0.6667, 0.3333, 0.3969], ["N", 0.8333, 0.6667, 0.3969], ["N", 0.8333, 0.1667, 0.3969], ["Ga", 0.0, 0.5, 0.3573], ["Ga", 0.1667, 0.8333, 0.3573], ["Ga", 0.0, 0.0, 0.3573], ["Ga", 0.1667, 0.3333, 0.3573], ["Ga", 0.3333, 0.6667, 0.3573], ["Ga", 0.3333, 0.1667, 0.3573], ["Ga", 0.5, 0.5, 0.3573], ["Ga", 0.6667, 0.8333, 0.3573], ["Ga", 0.5, 0.0, 0.3573], ["Ga", 0.6667, 0.3333, 0.3573], ["Ga", 0.8333, 0.6667, 0.3573], ["Ga", 0.8333, 0.1667, 0.3573], ["N", 0.1667, 0.6667, 0.3444], ["N", 0.3333, 1.0, 0.3444], ["N", 0.1667, 0.1667, 0.3444], ["N", 0.3333, 0.5, 0.3444], ["N", 0.5, 0.8333, 0.3444], ["N", 0.5, 0.3333, 0.3444], ["N", 0.6667, 0.6667, 0.3444], ["N", 0.8333, 1.0, 0.3444], ["N", 0.6667, 0.1667, 0.3444], ["N", 0.8333, 0.5, 0.3444], ["N", 0.0, 0.8333, 0.3444], ["N", 1.0, 0.3333, 0.3444], ["H", 0.3333, 1.0, 0.3237], ["H", 0.1667, 0.1667, 0.3237], ["H", 0.3333, 0.5, 0.3237], ["H", 0.5, 0.8333, 0.3237], ["H", 0.6667, 0.6667, 0.3237], ["H", 0.6667, 0.1667, 0.3237], ["H", 0.8333, 0.5, 0.3237], ["H", 0.0, 0.8333, 0.3237], ["H", 1.0, 0.3333, 0.3237], ["Ga", 0.9987, 0.5007, 0.0087], ["Ga", 0.1616, 0.8321, 0.0007], ["Ga", 0.0005, 0.999, 0.9996], ["Ga", 0.1685, 0.3319, 0.9974], ["Ga", 0.327, 0.6636, 0.9995], ["Ga", 0.3359, 0.1623, 0.9986], ["Ga", 0.4971, 0.4966, 0.999], ["Ga", 0.6612, 0.8264, 0.9999], ["Ga", 0.5013, 0.9988, 0.0008], ["Ga", 0.666, 0.3303, 0.0002], ["Ga", 0.8303, 0.6673, 0.9988], ["Ga", 0.8312, 0.1666, 0.9999], ["N", 0.1655, 0.6675, 0.0145], ["N", 0.332, 0.9964, 0.0132], ["N", 0.169, 0.1673, 0.012], ["N", 0.3306, 0.4979, 0.0122], ["N", 0.4956, 0.8283, 0.0131], ["N", 0.4994, 0.3313, 0.0125], ["N", 0.6633, 0.6616, 0.0131], ["N", 0.831, 0.998, 0.0122], ["N", 0.6669, 0.1665, 0.0139], ["N", 0.8309, 0.5003, 0.0134], ["N", 0.9955, 0.8314, 0.0134], ["N", 0.0025, 0.3333, 0.0127], ["Ga", 0.1693, 0.6693, 0.0537], ["Ga", 0.3335, 0.0003, 0.0523], ["Ga", 0.1675, 0.1669, 0.0516], ["Ga", 0.3331, 0.4995, 0.0517], ["Ga", 0.4997, 0.8328, 0.0522], ["Ga", 0.4992, 0.333, 0.0519], ["Ga", 0.6659, 0.6659, 0.0521], ["Ga", 0.8329, 0.999, 0.0518], ["Ga", 0.6665, 0.1665, 0.0527], ["Ga", 0.8305, 0.5004, 0.0532], ["Ga", 0.999, 0.8331, 0.0523], ["Ga", 0.0009, 0.3309, 0.053], ["N", 0.0, 0.5, 0.0655], ["N", 0.1667, 0.8333, 0.0655], ["N", 0.0, 0.0, 0.0655], ["N", 0.1667, 0.3333, 0.0655], ["N", 0.3333, 0.6667, 0.0655], ["N", 0.3333, 0.1667, 0.0655], ["N", 0.5, 0.5, 0.0655], ["N", 0.6667, 0.8333, 0.0655], ["N", 0.5, 0.0, 0.0655], ["N", 0.6667, 0.3333, 0.0655], ["N", 0.8333, 0.6667, 0.0655], ["N", 0.8333, 0.1667, 0.0655], ["Ga", 0.0, 0.5, 0.105], ["Ga", 0.1667, 0.8333, 0.105], ["Ga", 0.0, 0.0, 0.105], ["Ga", 0.1667, 0.3333, 0.105], ["Ga", 0.3333, 0.6667, 0.105], ["Ga", 0.3333, 0.1667, 0.105], ["Ga", 0.5, 0.5, 0.105], ["Ga", 0.6667, 0.8333, 0.105], ["Ga", 0.5, 0.0, 0.105], ["Ga", 0.6667, 0.3333, 0.105], ["Ga", 0.8333, 0.6667, 0.105], ["Ga", 0.8333, 0.1667, 0.105], ["N", 0.1667, 0.6667, 0.118], ["N", 0.3333, 1.0, 0.118], ["N", 0.1667, 0.1667, 0.118], ["N", 0.3333, 0.5, 0.118], ["N", 0.5, 0.8333, 0.118], ["N", 0.5, 0.3333, 0.118], ["N", 0.6667, 0.6667, 0.118], ["N", 0.8333, 1.0, 0.118], ["N", 0.6667, 0.1667, 0.118], ["N", 0.8333, 0.5, 0.118], ["N", 0.0, 0.8333, 0.118], ["N", 1.0, 0.3333, 0.118], ["Ga", 0.1667, 0.6667, 0.1576], ["Ga", 0.3333, 1.0, 0.1576], ["Ga", 0.1667, 0.1667, 0.1576], ["Ga", 0.3333, 0.5, 0.1576], ["Ga", 0.5, 0.8333, 0.1576], ["Ga", 0.5, 0.3333, 0.1576], ["Ga", 0.6667, 0.6667, 0.1576], ["Ga", 0.8333, 1.0, 0.1576], ["Ga", 0.6667, 0.1667, 0.1576], ["Ga", 0.8333, 0.5, 0.1576], ["Ga", 0.0, 0.8333, 0.1576], ["Ga", 1.0, 0.3333, 0.1576], ["N", 0.0, 0.5, 0.1705], ["N", 0.1667, 0.8333, 0.1705], ["N", 0.0, 0.0, 0.1705], ["N", 0.1667, 0.3333, 0.1705], ["N", 0.3333, 0.6667, 0.1705], ["N", 0.3333, 0.1667, 0.1705], ["N", 0.5, 0.5, 0.1705], ["N", 0.6667, 0.8333, 0.1705], ["N", 0.5, 0.0, 0.1705], ["N", 0.6667, 0.3333, 0.1705], ["N", 0.8333, 0.6667, 0.1705], ["N", 0.8333, 0.1667, 0.1705], ["Ga", 0.0, 0.5, 0.2101], ["Ga", 0.1667, 0.8333, 0.2101], ["Ga", 0.0, 0.0, 0.2101], ["Ga", 0.1667, 0.3333, 0.2101], ["Ga", 0.3333, 0.6667, 0.2101], ["Ga", 0.3333, 0.1667, 0.2101], ["Ga", 0.5, 0.5, 0.2101], ["Ga", 0.6667, 0.8333, 0.2101], ["Ga", 0.5, 0.0, 0.2101], ["Ga", 0.6667, 0.3333, 0.2101], ["Ga", 0.8333, 0.6667, 0.2101], ["Ga", 0.8333, 0.1667, 0.2101], ["N", 0.1667, 0.6667, 0.223], ["N", 0.3333, 1.0, 0.223], ["N", 0.1667, 0.1667, 0.223], ["N", 0.3333, 0.5, 0.223], ["N", 0.5, 0.8333, 0.223], ["N", 0.5, 0.3333, 0.223], ["N", 0.6667, 0.6667, 0.223], ["N", 0.8333, 1.0, 0.223], ["N", 0.6667, 0.1667, 0.223], ["N", 0.8333, 0.5, 0.223], ["N", 0.0, 0.8333, 0.223], ["N", 1.0, 0.3333, 0.223], ["H", 0.3333, 1.0, 0.2437], ["H", 0.1667, 0.1667, 0.2437], ["H", 0.3333, 0.5, 0.2437], ["H", 0.5, 0.8333, 0.2437], ["H", 0.6667, 0.6667, 0.2437], ["H", 0.6667, 0.1667, 0.2437], ["H", 0.8333, 0.5, 0.2437], ["H", 0.0, 0.8333, 0.2437], ["H", 1.0, 0.3333, 0.2437], ["O", 0.0152, 0.9539, 0.8176], ["La", 0.3463, 0.9847, 0.6309], ["O", 0.4153, 0.0885, 0.8208], ["O", 0.2167, 0.5248, 0.9046], ["O", 0.1344, 0.1692, 0.7175], ["O", 0.975, 0.7356, 0.8617], ["O", 0.8434, 0.1866, 0.9634], ["La", 0.8851, 0.2198, 0.8642], ["Ca", 0.3314, 0.8588, 0.9423], ["O", 0.5143, 0.9616, 0.6043], ["La", 0.0986, 0.437, 0.8127], ["La", 0.5486, 0.0256, 0.7452], ["La", 0.1318, 0.6654, 0.7551], ["O", 0.8206, 0.6546, 0.9621], ["O", 0.8884, 0.2254, 0.9114], ["O", 0.9481, 0.9524, 0.6072], ["O", 0.9156, 0.0246, 0.7633], ["O", 0.2218, 0.5639, 0.7208], ["O", 0.3765, 0.7927, 0.7644], ["O", 0.0218, 0.5206, 0.6052], ["O", 0.9809, 0.4692, 0.8551], ["La", 0.6303, 0.7398, 0.6811], ["O", 0.4116, 0.8767, 0.8594], ["La", 0.9726, 0.8916, 0.7344], ["O", 0.1444, 0.8088, 0.9645], ["O", 0.0069, 0.9986, 0.9627], ["O", 0.3439, 0.1782, 0.608], ["La", 0.6499, 0.4775, 0.9346], ["La", 0.6648, 0.2547, 0.8099], ["O", 0.0093, 0.442, 0.7703], ["La", 0.5757, 0.4034, 0.6418], ["O", 0.5133, 0.2151, 0.7278], ["La", 0.2486, 0.578, 0.6283], ["O", 0.1035, 0.2448, 0.8461], ["O", 0.6152, 0.0425, 0.7891], ["O", 0.1567, 0.6946, 0.8077], ["O", 0.518, 0.0046, 0.9643], ["La", 0.8138, 0.9882, 0.9377], ["La", 0.9598, 0.719, 0.8118], ["La", 0.0109, 0.2508, 0.7456], ["La", 0.4069, 0.8563, 0.8109], ["O", 0.6926, 0.3647, 0.606], ["O", 0.7757, 0.1605, 0.727], ["O", 0.9587, 0.7276, 0.7647], ["O", 0.1874, 0.8809, 0.7206], ["O", 0.4863, 0.4893, 0.9616], ["O", 0.2131, 0.8477, 0.9051], ["La", 0.2257, 0.1771, 0.8102], ["La", 0.3048, 0.1211, 0.7003], ["O", 0.3465, 0.2938, 0.6632], ["O", 0.1789, 0.3148, 0.7855], ["La", 0.6535, 0.1651, 0.9339], ["O", 0.2909, 0.652, 0.9628], ["O", 0.65, 0.807, 0.9631], ["O", 0.1872, 0.738, 0.6503], ["La", 0.4584, 0.6516, 0.9356], ["La", 0.9992, 0.7764, 0.9305], ["Ca", 0.7187, 0.9445, 0.6186], ["La", 0.3113, 0.4034, 0.8714], ["O", 0.1006, 0.3751, 0.6526], ["O", 0.141, 0.9887, 0.6553], ["O", 0.677, 0.2433, 0.8548], ["O", 0.158, 0.3257, 0.9596], ["La", 0.0243, 0.9762, 0.8662], ["O", 0.8993, 0.5393, 0.9138], ["O", 0.7257, 0.6436, 0.6466], ["La", 0.5762, 0.8021, 0.8692], ["O", 0.2552, 0.1498, 0.8809], ["O", 0.7338, 0.5201, 0.8222], ["O", 0.5004, 0.6701, 0.59], ["O", 0.8461, 0.1641, 0.6047], ["O", 0.5308, 0.855, 0.7117], ["La", 0.1953, 0.1606, 0.9357], ["O", 0.8064, 0.9786, 0.8578], ["O", 0.7274, 0.9736, 0.6611], ["O", 0.861, 0.2276, 0.8156], ["La", 0.5401, 0.5595, 0.8111], ["O", 0.4099, 0.3547, 0.834], ["La", 0.1796, 0.6805, 0.8729], ["La", 0.2951, 0.7703, 0.6918], ["O", 0.1529, 0.8457, 0.603], ["O", 0.3276, 0.5788, 0.8433], ["La", 0.6359, 0.4875, 0.7311], ["O", 0.2227, 0.376, 0.6023], ["La", 0.0374, 0.422, 0.9361], ["La", 0.8773, 0.3406, 0.6323], ["O", 0.5799, 0.8893, 0.9126], ["O", 0.7806, 0.7186, 0.7127], ["La", 0.4321, 0.104, 0.8693], ["O", 0.7038, 0.318, 0.6628], ["O", 0.4886, 0.525, 0.7081], ["O", 0.599, 0.7936, 0.8186], ["O", 0.9705, 0.9603, 0.9107], ["Ca", 0.4374, 0.6493, 0.7411], ["La", 0.6669, 0.1101, 0.6857], ["La", 0.81, 0.9985, 0.8049], ["O", 0.3405, 0.1476, 0.9617], ["Ca", 0.2691, 0.4278, 0.6893], ["O", 0.5399, 0.5874, 0.895], ["La", 0.1515, 0.1897, 0.634], ["La", 0.7926, 0.4903, 0.8698], ["O", 0.684, 0.3373, 0.9634], ["La", 0.9856, 0.7847, 0.6368], ["O", 0.5797, 0.2841, 0.9051], ["O", 0.4265, 0.0129, 0.6759], ["O", 0.5465, 0.5482, 0.7661], ["O", 0.3889, 0.6403, 0.6651]]}, "definitions": "The barrier for holes is the channel's valence edge less the insulator's, and that for electrons is the insulator's conduction edge less the channel's. By our own rule, the glass's valence edge passes over one filled level for every 20 anions, which in oxides usually puts it 0.2 to 0.7 eV under the highest, and with nitrogen can put it further. Its conduction edge passes over up to as many empty levels that are spread over fewer than ten atoms.", "run_times": ["r²SCAN and HSE06 on the channel's crystal (4 atoms): 11 s on 16 vCPUs (Intel Xeon).", "melt, quench and vibrations of the glass with PET-MAD, 6 runs (93 atoms): 1,670 to 1,795 s each on 4 vCPUs (AMD EPYC).", "r²SCAN relaxation of the glass in the DFT code, 6 runs (93 atoms): 299 to 1,258 s each on 16 vCPUs (AMD EPYC, Intel Xeon).", "levels of the glass in the DFT code, once with HSE06 and twice with dielectric-dependent PBE0, 6 runs (93 atoms): 325 to 815 s each on 16 vCPUs (AMD EPYC, Intel Xeon).", "melt and quench of the insulator on the channel with PET-MAD, 10 runs (275 atoms): 1,062 to 3,047 s each on 16 vCPUs (AMD EPYC).", "r²SCAN relaxation of the stack in the DFT code, 10 runs (365 atoms): 482 to 2,438 s each on 16 vCPUs (AMD EPYC, Intel Xeon)."]}